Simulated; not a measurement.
{"formula": "TiPtGa2", "space_group": "P4/mmm", "property": "electric field gradients and quadrupole couplings", "method": {"name": "r²SCAN", "program": "dft", "known_error": "These runs use's own PAW data, which differ from the ground state's."}, "notes": ["The gradients are for atoms at rest. Vzz is the tensor's principal value of largest size. A coupling is the size of eQVzz/h, for the isotope's tabulated quadrupole moment Q (Stone, IAEA, INDC(NDS)-0833, 2021).", "Spin–orbit coupling is left out, which can move the gradients at and beside Pt. In our tests it moved some heavy elements' by next to nothing, and Bi's in Bi₂Se₃ by over half.", "We haven't compared a gradient at Pt with measurement, so the known error doesn't cover it."], "caution": "Some of these results are doubtful; see the notes after them.", "structure": {"cell": {"a": 3.959, "c": 3.852}, "sites": [["Ti", "1a", 0, 0, 0], ["Pt", "1c", 0.5, 0.5, 0], ["Ga", "2e", 0, 0.5, 0.5]], "relaxed_in": "r²SCAN", "starting_structure": "a calculated one from the Alexandria database"}, "values": {"sites": {"Ti": {"Vzz_1e21_V_per_m2": 1.38, "asymmetry": 0.0, "isotope": "49Ti", "quadrupole_coupling_size_MHz": 8.26, "highest_NQR_line_MHz": 1.77}, "Pt": {"Vzz_1e21_V_per_m2": 10.6, "asymmetry": 0.0, "Vzz_axis": "along c"}, "Ga": {"Vzz_1e21_V_per_m2": 5.89, "asymmetry": 0.27, "isotope": "69Ga", "quadrupole_coupling_size_MHz": 24.3, "highest_NQR_line_MHz": 12.3}}}, "ground_state": {"method": "r²SCAN", "program": "dft", "energy_above_hull_meV_per_atom": 78, "magnetic_order": "none"}, "notes_on_the_results": {"notes": ["By Löwdin's projections in the DFT code, Pt's d orbitals hold 8.95 electrons, and dxy + dx²−y² − (dxz + dyz)/2 − dz² is −0.08, with z along the axis of Vzz. These counts move charge from anions to cations, so they compare only between sites with like neighbours, and to about 0.03 electron. A positive imbalance makes Vzz more positive, but uneven p orbitals, which aren't counted, often outweigh it.", "The gradient at Pt is what is left of large parts that cancel.", "At Ti and Ga, a coarser mesh of k-points may change the gradient by up to a quarter, or by 0.04 × 10²¹ V/m² where it is small."]}, "run_times": {"this_property": ["r²SCAN single point with electric field gradients (4 atoms, 16,000 k-points): 50 s on 4 vCPUs (Intel Xeon).", "r²SCAN single point with electric field gradients on a coarser k-mesh as a check (4 atoms, 6,300 k-points): 45 s on 4 vCPUs (Intel Xeon).", "r²SCAN single point (4 atoms, 3,528 k-points): 19 s on 4 vCPUs (AMD EPYC).", "Together these used 7.6 vCPU-minutes."]}}